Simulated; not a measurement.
{"formula": "TiO2", "space_group": "Pnma", "property": "infrared spectrum", "method": {"name": "r²SCAN, from the harmonic vibrations at Γ and the Born charges", "program": "dft", "known_error": "In our tests of r²SCAN on 200 measured infrared and Raman lines of 41 crystals, half of the frequencies were within 1.6% and nine in ten within 7%, soft ones worst, but no intensity was compared with a measurement."}, "notes": ["By symmetry, the optical modes are 6Ag + 3B1g + 6B2g + 3B3g, seen in Raman spectra alone; 5B1u + 2B2u + 5B3u, seen in infrared spectra alone; and 3Au, seen in neither.", "Only a few kinds of bond are examined in naming a mode's motion, so it may also stretch others.", "The lines are at their harmonic, transverse frequencies. Stability away from Γ wasn't calculated. Intensities are areas, averaged over directions and for a mole of the formula as it's written. A relative one has the largest as 100, and is null where symmetry forbids the line. Brackets give the direction of the field that is absorbed. Only the main shares of the kinetic energy are given.", "The remaining notes are on the crystal's structure and ground state.", "A real form can lie above another if it is made at high pressure or temperature. DFT can also misrank two forms, as r²SCAN puts rutile above anatase, and hcp Co above bcc.", "The gap in r²SCAN is typically 20 to 30% too narrow, by our tests."], "values": {"infrared_active_lines": 12, "strongest_line_cm-1": 183, "its_intensity_km_per_mol": 2238, "total_intensity_km_per_mol": 5742, "highest_polar_longitudinal_frequency_cm-1": 862, "lines": [{"frequency_cm-1": 58, "symmetry": "Ag", "relative_intensity": null, "raman_active": true, "kinetic_energy": "Ti 67%, O 33%"}, {"frequency_cm-1": 101, "symmetry": "Au", "relative_intensity": null, "raman_active": false, "kinetic_energy": "Ti 92%"}, {"frequency_cm-1": 124, "symmetry": "B3g", "relative_intensity": null, "raman_active": true, "kinetic_energy": "Ti 98%"}, {"frequency_cm-1": 134, "symmetry": "B1g", "relative_intensity": null, "raman_active": true, "kinetic_energy": "Ti 99%"}, {"frequency_cm-1": 183, "symmetry": "B2u (∥ b)", "relative_intensity": 100, "raman_active": false, "kinetic_energy": "O 62%, Ti 38%", "motion": "stretches Ti–O"}, {"frequency_cm-1": 202, "symmetry": "Ag", "relative_intensity": null, "raman_active": true, "kinetic_energy": "O 74%, Ti 26%"}, {"frequency_cm-1": 204, "symmetry": "B1u (∥ c)", "relative_intensity": 0, "raman_active": false, "kinetic_energy": "O 93%"}, {"frequency_cm-1": 222, "symmetry": "B3u (∥ a)", "relative_intensity": 36, "raman_active": false, "kinetic_energy": "O 74%, Ti 26%"}, {"frequency_cm-1": 226, "symmetry": "B2g", "relative_intensity": null, "raman_active": true, "kinetic_energy": "Ti 57%, O 43%"}, {"frequency_cm-1": 254, "symmetry": "B3g", "relative_intensity": null, "raman_active": true, "kinetic_energy": "O 99%", "motion": "stretches Ti–O"}, {"frequency_cm-1": 303, "symmetry": "B1u (∥ c)", "relative_intensity": 0, "raman_active": false, "kinetic_energy": "Ti 64%, O 36%"}, {"frequency_cm-1": 312, "symmetry": "Au", "relative_intensity": null, "raman_active": false, "kinetic_energy": "O 95%", "motion": "stretches Ti–O"}, {"frequency_cm-1": 318, "symmetry": "B3u (∥ a)", "relative_intensity": 23, "raman_active": false, "kinetic_energy": "Ti 62%, O 38%"}, {"frequency_cm-1": 341, "symmetry": "B2g", "relative_intensity": null, "raman_active": true, "kinetic_energy": "Ti 88%"}, {"frequency_cm-1": 343, "symmetry": "B1g", "relative_intensity": null, "raman_active": true, "kinetic_energy": "O 100%"}, {"frequency_cm-1": 350, "symmetry": "Ag", "relative_intensity": null, "raman_active": true, "kinetic_energy": "Ti 51%, O 49%"}, {"frequency_cm-1": 364, "symmetry": "B2g", "relative_intensity": null, "raman_active": true, "kinetic_energy": "O 92%"}, {"frequency_cm-1": 395, "symmetry": "B3u (∥ a)", "relative_intensity": 5, "raman_active": false, "kinetic_energy": "O 88%"}, {"frequency_cm-1": 410, "symmetry": "Au", "relative_intensity": null, "raman_active": false, "kinetic_energy": "O 97%", "motion": "stretches Ti–O"}, {"frequency_cm-1": 435, "symmetry": "B2u (∥ b)", "relative_intensity": 15, "raman_active": false, "kinetic_energy": "O 98%", "motion": "stretches Ti–O"}, {"frequency_cm-1": 438, "symmetry": "B1u (∥ c)", "relative_intensity": 31, "raman_active": false, "kinetic_energy": "O 62%, Ti 38%", "motion": "stretches Ti–O"}, {"frequency_cm-1": 498, "symmetry": "B2g", "relative_intensity": null, "raman_active": true, "kinetic_energy": "O 93%"}, {"frequency_cm-1": 509, "symmetry": "Ag", "relative_intensity": null, "raman_active": true, "kinetic_energy": "O 93%"}, {"frequency_cm-1": 513, "symmetry": "B1g", "relative_intensity": null, "raman_active": true, "kinetic_energy": "O 99%", "motion": "stretches Ti–O"}, {"frequency_cm-1": 516, "symmetry": "Ag", "relative_intensity": null, "raman_active": true, "kinetic_energy": "O 71%, Ti 29%", "motion": "stretches Ti–O"}, {"frequency_cm-1": 523, "symmetry": "B3g", "relative_intensity": null, "raman_active": true, "kinetic_energy": "O 99%", "motion": "stretches Ti–O"}, {"frequency_cm-1": 551, "symmetry": "B3u (∥ a)", "relative_intensity": 11, "raman_active": false, "kinetic_energy": "O 62%, Ti 38%"}, {"frequency_cm-1": 554, "symmetry": "B1u (∥ c)", "relative_intensity": 28, "raman_active": false, "kinetic_energy": "O 94%", "motion": "stretches Ti–O"}, {"frequency_cm-1": 613, "symmetry": "B2g", "relative_intensity": null, "raman_active": true, "kinetic_energy": "O 75%, Ti 25%"}, {"frequency_cm-1": 641, "symmetry": "Ag", "relative_intensity": null, "raman_active": true, "kinetic_energy": "O 80%, Ti 20%", "motion": "stretches Ti–O"}, {"frequency_cm-1": 713, "symmetry": "B1u (∥ c)", "relative_intensity": 1, "raman_active": false, "kinetic_energy": "O 75%, Ti 25%", "motion": "stretches Ti–O"}, {"frequency_cm-1": 789, "symmetry": "B3u (∥ a)", "relative_intensity": 6, "raman_active": false, "kinetic_energy": "O 99%", "motion": "stretches Ti–O"}, {"frequency_cm-1": 864, "symmetry": "B2g", "relative_intensity": null, "raman_active": true, "kinetic_energy": "O 85%", "motion": "stretches Ti–O"}]}, "structure": {"cell": {"a": 9.402, "b": 2.959, "c": 4.887}, "sites": [["Ti", "4c", 0.1365, 0.25, 0.0867], ["O", "4c", 0.2648, 0.25, 0.3785], ["O", "4c", 0.4736, 0.25, 0.7075]], "relaxed_in": "r²SCAN", "starting_structure": "a measured one from the Crystallography Open Database"}, "ground_state": {"method": "r²SCAN", "program": "dft", "energy_above_hull_meV_per_atom": 57, "magnetic_order": "none"}, "notes_on_the_results": {"notes": ["The Born charges, as means over directions and each element's atoms, are 5.67 for Ti and −2.84 for O. A line's dipole needn't follow from the mean Born charges, since their principal values run from 3.97 to 7.04 for Ti and from −4.87 to −0.98 for O.", "The remaining notes are on the crystal's structure and ground state.", "The crystal lies 57 meV per atom above another structure of this formula, a measured one (COD 7206075) in space group I4_1/amd."]}, "run_times": {"this_property": ["r²SCAN DFPT Γ-point phonons, permittivity and Born charges with their ground state (12 atoms, 64 k-points, further k-points of its own for the field's response): 17 s on 16 vCPUs (AMD EPYC).", "r²SCAN DFPT Γ-point phonons with their ground state (12 atoms, 270 k-points): 33 s on 16 vCPUs (AMD EPYC).", "Together these used 13 vCPU-minutes."]}}